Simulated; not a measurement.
{"formula": "Cs2SO4", "space_group": "Pnma", "property": "the electronic and static permittivities, Born charges and optical vibrations at Γ", "method": {"name": "the dielectric response, starting from the crystal as relaxed in B3LYP", "program": "our DFT code", "run_in": "B3LYP", "as_run": ["Our DFT code calculated the response to a field and the vibrations at Γ by perturbation theory in B3LYP, for the relaxed crystal. The force constants come from a coarser k-mesh than usual, and are corrected by the change that r²SCAN shows between the two."], "by_quantity": ["birefringence: B3LYP, of the electrons alone, at long wavelengths; in size", "refractive index: B3LYP, of the electrons alone, at long wavelengths"], "in_general": "Perturbation theory gives the electronic permittivity and, except in most magnets, the Born charges. Where it can't take the ground state's functional, another stands in. Harmonic vibrations give the ions' part. Against measurements, r²SCAN's electronic permittivity was typically 5% off (HSE06's 2%), at worst 31% high or 66% low, and the top frequency 3%. Across 120 crystals, r²SCAN's static permittivity was typically 4% off below 20, and 21% above. Our DFT code gives the electrons' response and force constants. A repeat uses VASP. Our own scripts take slopes where runs give only forces or Berry phases, impose symmetry and sum rules, find the modes, and apply Gonze and Lee's formulas."}, "notes": ["Our DFT code calculated the response to a field and the vibrations at Γ by perturbation theory in B3LYP, for the relaxed crystal. The force constants come from a coarser k-mesh than usual, and are corrected by the change that r²SCAN shows between the two."], "values": {"electronic_permittivity": 2.31, "static_permittivity": 8.1, "refractive_index": 1.521, "birefringence": 0.007, "lowest_optical_vibration_at_Γ_in_cm⁻¹": 30, "highest_vibration_at_Γ_without_the_longitudinal_shift_in_cm⁻¹": 1125, "highest_vibration_at_Γ_with_the_longitudinal_shift_in_cm⁻¹": 1143}, "structure": {"cell": {"a": 8.454, "b": 6.387, "c": 11.265}, "sites": [["Cs", "4c", 0.0043, 0.25, 0.1995], ["Cs", "4c", 0.3249, 0.25, 0.9127], ["S", "4c", 0.2645, 0.25, 0.584], ["O", "4c", 0.2039, 0.25, 0.4596], ["O", "4c", 0.4397, 0.25, 0.584], ["O", "8d", 0.2051, 0.0597, 0.646]], "relaxed_in": "B3LYP", "starting_structure": "a measured one from the Crystallography Open Database"}, "notes_on_the_results": {"notes": ["Electronic permittivity ε∞, with the ions held: 2.30 along a, 2.33 along b and 2.31 along c, with a mean of 2.31. Well below the gap and above the vibrations, the mean gives a refractive index of 1.521, and the birefringence is 0.007.", "Born charges in e, as means over directions: Cs1 +1.36, Cs2 +1.32, S +3.30, O1 −1.51 (principal values −2.24, −1.17 and −1.13), O2 −1.45 (principal values −2.21, −1.09 and −1.05), O3 −1.51 (principal values −2.31, −1.12 and −1.10).", "Static permittivity, with the ions free and the cell held: 8.04 along a, 8.61 along b and 7.75 along c, with a mean of 8.13. Of the 5.82 that the ions add to the mean, 1.29 comes from the vibration at 84 cm⁻¹ (kinetic energy 51% O, 30% Cs and 19% S), 0.79 from that at 83 cm⁻¹ (43% Cs, 41% O and 16% S) and 0.62 from that at 55 cm⁻¹ (55% Cs and 42% O). The lowest vibration that adds 0.1 or more is at 48 cm⁻¹ (96% Cs), and adds 0.22. The polar vibrations' mean frequency, weighted by what each adds and taken over inverse squares, is 76 cm⁻¹.", "Optical vibrations at Γ, without the longitudinal shift, run from 30 to 1125 cm⁻¹, and number 81. The lowest one's kinetic energy is 73% Cs and 22% O, and the highest one's 54% O and 46% S. With the field that a long polar wave brings, the highest frequency in any direction is 1143 cm⁻¹."]}, "run_times": {"this_calculation": ["Our DFT code, B3LYP DFPT Γ-point phonons with their ground state (28 atoms, 8 k-points): 69 min on 32 vCPUs (Intel Xeon).", "Our DFT code, r²SCAN DFPT Γ-point phonons with their ground state, 2 runs (28 atoms): 38 s (8 k-points) and 70 s (18 k-points) on 16 vCPUs.", "Our DFT code, B3LYP single point (28 atoms, 4 k-points): 16 s on 16 vCPUs (AMD EPYC).", "Our DFT code, B3LYP DFPT permittivity and Born charges with their ground state (28 atoms, 4 k-points): 5.2 min on 16 vCPUs (AMD EPYC).", "Together these used 39 vCPU-hours."]}}